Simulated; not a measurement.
{"formula": "NaCuF2", "space_group": "R-3m", "property": "spin–orbit splittings at the band edges", "method": {"name": "r²SCAN with spin–orbit coupling", "program": "dft", "known_error": "In our tests on 11 semiconductors with no atom heavier than tellurium, r²SCAN's split-off energies were typically 5% under the measured ones (in Carrier and Wei, arXiv:cond-mat/0403409), while its gaps are usually too narrow, and its spin splittings have had only one test against measurement (Sakano et al., arXiv:1205.3005)."}, "notes": ["The bands, and so the gap, were made self-consistent with spin–orbit coupling, with no atom moved.", "The crystal has an inversion, which with time reversal keeps every level twofold, so no band's spins are split.", "Coordinates of k are in the reciprocal axes of the conventional cell.", "The remaining notes are on the crystal's structure and ground state.", "r²SCAN puts Cu's and Ag's filled d levels too high, so such a compound's gap is typically 1 to 2 eV too narrow, and can close."], "structure": {"cell": {"a": 3.249, "c": 18.208}, "sites": [["Na", "3a", 0, 0, 0], ["Cu", "3b", 0, 0, 0.5], ["F", "6c", 0, 0, 0.4007]], "relaxed_in": "r²SCAN", "starting_structure": "a calculated one from the Alexandria database"}, "values": {"r²SCAN_gap_without_the_coupling_eV": 2.25, "r²SCAN_gap_with_the_coupling_eV": 2.24, "valence_top_at": "near k = (0.33, 0.33, 0.25)", "conduction_bottom_at": "Γ", "valence_spin_splitting_meV": 0, "valence_spin_splitting_coefficient_α_eV_Å": 0, "conduction_spin_splitting_meV": 0, "conduction_spin_splitting_coefficient_α_eV_Å": 0}, "ground_state": {"method": "r²SCAN", "program": "dft", "energy_above_hull_meV_per_atom": 100, "magnetic_order": "none"}, "notes_on_the_results": {"notes": ["Without the coupling, neither edge is a threefold level that lies clear of the other bands, so no split-off energy is given."]}, "run_times": {"this_property": ["r²SCAN+SOC single point with band energies (4 atoms, 196 k-points, with a search for the band edges over many further k-points): 13 s on 4 vCPUs (Intel Xeon)."]}}